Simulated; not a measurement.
{"material": "amorphous SiO₂/largely crystalline HfO₂ with an oxide layer of 75% Eu and 25% U", "family": "dipole layers between amorphous silica and largely crystalline hafnia", "design": {"dopant": "Eu", "codopant": "U", "share": 25}, "added_cations_1e14_per_cm2": {"Eu": 5.44, "U": 1.81}, "method": "Learned potentials made this structure. NEP89 quenched the two films, and PET-MAD relaxed them, and then, with every mass set to 25 u, melted the middle of the stack at 5000 K, held it at 3200 K for 4.5 ps, cooled it to 1400 K in 9 ps and then to 100 K, and relaxed it. r²SCAN in VASP at 420 eV (PAW, Γ point, dipole correction) then relaxed it for up to 12 steps, towards 0.12 eV/Å. Atoms tagged 0 stayed where the potentials put them, and those tagged 2 moved as one body. A threshold shift is the vacuum step of a blank, which is the same stack with a layer of HfO₂, less this stack's. The learned potential is poor for open 4f shells, so it melted Y in place of Eu, and only the DFT relaxation tells the two apart. There Eu is trivalent, with its 4f electrons held in the core, so their levels are left out of the gap. Our DFT code has no PAW file of Eu, Gd or Yb with 4f in the core, so VASP calculated these cells. The undoped ones are our DFT code's.", "check_against_measurements": "This method missed its check: for six elements, differences between mean shifts were 0.32 V off, where 0.25 was allowed and predicting no change gives 0.44. That supports a large change's direction, and not its size. The other quantities are unchecked. No measured shift was compared for Eu. No measured shift was compared for U.", "limits": "There is no silicon channel, gate metal or fixed charge, and the layer was put at the interface by hand. The potentials have no explicit long-range electrostatics. PET-MAD's energies favour large dipoles more than r²SCAN's do, so it probably exaggerates differences between layers. The slab's free faces can set its gap. The melt's height is fixed by an assumed volume for each oxide, which the added thickness mostly repeats.", "note": "This is one small glass. Its step scatters from glass to glass by 0.6 to 1.2 V, depending on the layer, so only the mean of many is a prediction. A state's shares are of its weight inside VASP's PAW spheres, and another division would give other shares.", "zero_of_the_shifts": "The blank only adds HfO₂ to HfO₂, which should shift nothing, yet its vacuum step lies 0.26 ± 0.05 V from that of the stack with no layer, for an unknown cause. So the zero of these shifts is unsure by about that much, and those from the blank were mostly more negative than the measured ones.", "threshold_shift_of_all_cells_V": {"mean": -0.337, "standard_error": 0.071, "cells": 123, "mean_from_the_stack_with_no_layer": -0.099}, "r2SCAN": {"vacuum_step_hafnia_less_silica_eV": -0.511, "slab_gap_eV": 0.855, "highest_filled_state_shares": {"O": 0.95, "Si": 0.0, "Hf": 0.05, "U": 0.0, "Eu": 0.0}, "lowest_empty_state_shares": {"O": 0.02, "Si": 0.0, "Hf": 0.0, "U": 0.98, "Eu": 0.0}, "threshold_shift_V": -1.06, "largest_force_left_eV_per_angstrom": 0.17, "dopants": {"Eu": {"effective_coordination_number": 5.27, "oxygen_bond_angstrom": 2.322, "share_of_its_oxygens_on_Si": 0.25, "share_of_its_oxygens_on_Hf": 0.79}, "U": {"effective_coordination_number": 4.48, "oxygen_bond_angstrom": 2.033, "share_of_its_oxygens_on_Si": 0.0, "share_of_its_oxygens_on_Hf": 0.82}}, "Si_O_Si_bridges": 43, "oxygens_on_one_Si": 10, "O_O_bonds": 0}, "structure_from_the_learned_potentials": {"cell_angstrom": [10.5, 10.5, 30.0], "elements": "O Si Si O O Si Si O O Si O O O O O O Si Si O O O O O Si O O O O O Si O O Si Si Si O O O O O Si O Si O O Si O Si O O O O O O Si Si Si O Si O Si O O O O O Si Si Si O O O O O O O Hf O O Hf Hf O Hf O Hf O O Hf O O O Hf O O Hf O Hf O O Hf O O O O Hf O O O Hf Hf O O O Hf O Hf O Hf O O O Hf O Hf O Hf O O O Hf O O Hf O O Hf O Hf O O O Hf O O O O O O O U O Eu O O O Eu O U Eu O Eu Eu O Eu O O O", "tags": "01110110100100100000110011110000010110001101001101000110001101001101100012212112121121211212222111121122221221122221211121122112121112212211212211111111111111111111111", "positions_angstrom": [[3.617, 1.126, 7.566], [8.357, 2.09, 13.287], [5.088, 7.521, 10.11], [7.879, 0.884, 10.313], [2.63, 7.328, 5.74], [7.024, 6.221, 12.055], [2.887, 1.863, 11.693], [6.095, 4.151, 5.976], [0.592, 8.109, 15.584], [1.507, 3.139, 6.362], [9.418, 0.23, 6.193], [1.947, 8.266, 10.183], [2.141, 4.634, 6.123], [0.182, 6.115, 6.185], [6.16, 2.896, 10.319], [10.441, 2.784, 6.03], [6.279, 2.517, 6.167], [1.749, 6.162, 6.516], [7.219, 9.412, 7.045], [8.988, 1.961, 8.116], [4.016, 2.6, 12.543], [4.372, 8.565, 11.126], [2.459, 2.173, 5.466], [8.832, 9.543, 7.146], [5.79, 6.389, 11.002], [3.007, 0.224, 12.102], [6.886, 1.959, 12.546], [5.135, 9.653, 13.288], [9.32, 8.074, 6.75], [2.61, 7.685, 8.835], [4.846, 8.746, 6.506], [6.202, 2.205, 7.766], [6.778, 5.261, 6.967], [3.548, 6.498, 14.602], [9.443, 6.507, 7.121], [10.418, 1.414, 10.184], [6.748, 5.148, 13.224], [1.699, 2.822, 7.957], [9.465, 6.393, 8.753], [7.808, 2.2, 5.715], [0.028, 2.757, 11.098], [2.676, 7.086, 13.354], [3.26, 8.761, 6.283], [8.34, 6.94, 16.13], [5.09, 1.649, 5.45], [9.194, 1.832, 6.491], [2.979, 1.694, 10.072], [4.445, 9.998, 11.866], [9.324, 9.931, 8.644], [7.045, 7.715, 12.857], [3.969, 6.852, 9.149], [2.619, 8.9, 7.76], [6.53, 4.688, 8.467], [9.439, 2.666, 12.28], [6.58, 1.516, 11.018], [3.077, 2.262, 8.593], [6.088, 8.315, 7.412], [6.265, 6.781, 6.922], [9.671, 5.676, 10.252], [1.462, 2.656, 11.851], [3.602, 1.123, 5.935], [3.714, 4.889, 14.615], [8.343, 5.433, 6.622], [1.749, 6.509, 8.123], [5.418, 0.42, 10.975], [8.298, 5.916, 11.107], [5.746, 3.326, 8.844], [9.157, 0.9, 9.322], [5.978, 8.427, 13.892], [5.972, 8.356, 9.045], [3.092, 10.142, 5.432], [4.138, 3.494, 8.693], [5.777, 7.81, 19.232], [0.277, 7.905, 22.544], [0.326, 9.656, 24.499], [8.161, 8.0, 18.324], [1.692, 9.655, 23.024], [5.801, 1.454, 15.422], [1.788, 2.677, 20.918], [6.941, 2.648, 23.042], [0.87, 7.883, 20.299], [5.529, 0.903, 22.554], [7.556, 0.557, 15.713], [9.582, 3.475, 19.692], [9.532, 4.399, 24.134], [1.674, 9.67, 20.883], [8.384, 9.652, 24.564], [0.831, 4.292, 20.191], [9.321, 4.637, 16.618], [8.052, 4.398, 22.756], [0.286, 7.734, 18.237], [6.941, 6.149, 23.042], [3.127, 9.653, 24.558], [8.386, 6.152, 24.564], [1.692, 2.654, 23.021], [6.978, 9.641, 20.898], [7.656, 7.915, 20.288], [2.709, 7.849, 19.246], [7.106, 2.831, 20.911], [6.944, 9.65, 23.038], [4.123, 2.994, 16.763], [6.029, 2.296, 18.396], [5.571, 2.648, 24.515], [5.525, 4.398, 22.556], [1.69, 6.155, 23.024], [2.807, 7.905, 22.74], [6.92, 9.074, 15.052], [8.055, 7.9, 22.751], [9.531, 7.901, 24.134], [7.993, 4.515, 20.423], [6.864, 6.141, 20.971], [5.526, 7.894, 22.555], [8.385, 2.648, 24.568], [9.533, 0.902, 24.133], [5.571, 6.146, 24.515], [4.781, 1.042, 17.273], [0.275, 4.403, 22.542], [2.006, 0.888, 19.819], [2.922, 6.72, 16.104], [6.635, 10.436, 17.569], [0.328, 2.654, 24.5], [5.714, 4.124, 17.721], [4.223, 5.182, 18.512], [4.274, 4.402, 24.136], [5.57, 9.65, 24.505], [1.364, 7.721, 11.98], [1.709, 6.057, 20.883], [2.809, 0.902, 22.738], [0.801, 5.065, 18.276], [4.274, 7.901, 24.136], [9.151, 0.926, 18.902], [8.034, 3.179, 14.415], [8.105, 5.085, 15.04], [2.805, 4.407, 22.74], [0.327, 6.152, 24.5], [9.661, 9.592, 18.285], [0.28, 0.908, 22.542], [4.275, 0.901, 24.135], [8.519, 2.08, 16.674], [1.353, 2.58, 18.605], [8.058, 0.901, 22.748], [9.403, 6.182, 17.954], [3.128, 2.653, 24.551], [3.128, 6.155, 24.555], [10.474, 8.736, 12.954], [6.31, 4.722, 15.92], [9.557, 8.892, 20.227], [0.928, 3.043, 16.12], [4.196, 9.599, 16.836], [9.424, 8.178, 14.671], [1.075, 10.341, 18.231], [7.14, 1.006, 19.806], [9.327, 6.321, 13.895], [3.732, 0.848, 19.036], [9.454, 6.116, 20.063], [2.555, 4.527, 16.794], [10.112, 4.084, 10.223], [10.17, 2.608, 17.531], [2.284, 8.544, 17.236], [8.625, 0.67, 13.988], [6.115, 8.335, 17.179], [4.262, 6.7, 20.168], [5.012, 7.338, 14.636], [5.302, 3.37, 14.119], [9.144, 9.764, 16.307], [7.419, 4.993, 18.566], [0.333, 6.335, 11.158]]}, "structure_after_r2SCAN": {"cell_angstrom": [10.5, 10.5, 30.0], "elements": "O Si Si O O Si Si O O Si O O O O O O Si Si O O O O O Si O O O O O Si O O Si Si Si O O O O O Si O Si O O Si O Si O O O O O O Si Si Si O Si O Si O O O O O Si Si Si O O O O O O O Hf O O Hf Hf O Hf O Hf O O Hf O O O Hf O O Hf O Hf O O Hf O O O O Hf O O O Hf Hf O O O Hf O Hf O Hf O O O Hf O Hf O Hf O O O Hf O O Hf O O Hf O Hf O O O Hf O O O O O O O U O Eu O O O Eu O U Eu O Eu Eu O Eu O O O", "tags": "01110110100100100000110011110000010110001101001101000110001101001101100012212112121121211212222111121122221221122221211121122112121112212211212211111111111111111111111", "positions_angstrom": [[3.617, 1.126, 7.566], [8.343, 2.063, 13.214], [5.105, 7.495, 10.101], [7.858, 0.862, 10.284], [2.63, 7.328, 5.74], [7.072, 6.184, 12.004], [2.864, 1.817, 11.688], [6.095, 4.151, 5.976], [0.558, 7.736, 15.57], [1.507, 3.139, 6.362], [9.418, 0.23, 6.193], [1.96, 8.29, 10.176], [2.141, 4.634, 6.123], [0.182, 6.115, 6.185], [6.155, 2.891, 10.316], [10.441, 2.784, 6.03], [6.279, 2.517, 6.167], [1.749, 6.162, 6.516], [7.219, 9.412, 7.045], [8.988, 1.961, 8.116], [4.0, 2.531, 12.539], [4.386, 8.518, 11.136], [2.459, 2.173, 5.466], [8.832, 9.543, 7.146], [5.822, 6.351, 10.966], [2.999, 0.169, 12.084], [6.863, 1.897, 12.508], [5.228, 9.671, 13.211], [9.32, 8.074, 6.75], [2.61, 7.685, 8.835], [4.846, 8.746, 6.506], [6.202, 2.205, 7.766], [6.778, 5.261, 6.967], [3.664, 6.522, 14.539], [9.443, 6.507, 7.121], [10.402, 1.395, 10.196], [6.804, 5.138, 13.196], [1.699, 2.822, 7.957], [9.465, 6.393, 8.753], [7.808, 2.2, 5.715], [0.028, 2.755, 11.082], [2.756, 7.105, 13.318], [3.26, 8.761, 6.283], [8.336, 6.89, 16.036], [5.09, 1.649, 5.45], [9.194, 1.832, 6.491], [2.956, 1.682, 10.066], [4.45, 9.978, 11.822], [9.324, 9.931, 8.644], [7.133, 7.704, 12.744], [3.969, 6.852, 9.149], [2.619, 8.9, 7.76], [6.53, 4.688, 8.467], [9.387, 2.733, 12.222], [6.552, 1.486, 10.975], [3.077, 2.262, 8.593], [6.088, 8.315, 7.412], [6.265, 6.781, 6.922], [9.721, 5.666, 10.23], [1.439, 2.606, 11.864], [3.602, 1.123, 5.935], [3.767, 4.913, 14.554], [8.343, 5.433, 6.622], [1.749, 6.509, 8.123], [5.376, 0.404, 10.886], [8.346, 5.866, 11.075], [5.746, 3.326, 8.844], [9.149, 0.895, 9.319], [6.08, 8.434, 13.774], [5.972, 8.356, 9.045], [3.092, 10.142, 5.432], [4.138, 3.494, 8.693], [5.896, 7.81, 19.164], [0.347, 7.952, 22.403], [0.396, 9.703, 24.358], [8.275, 8.033, 18.207], [1.762, 9.701, 22.883], [5.924, 1.342, 15.346], [1.874, 2.702, 20.802], [7.01, 2.695, 22.901], [0.933, 7.948, 20.198], [5.599, 0.95, 22.413], [7.679, 0.495, 15.616], [9.734, 3.574, 19.569], [9.602, 4.446, 23.993], [1.735, 9.742, 20.733], [8.454, 9.699, 24.423], [0.999, 4.345, 20.061], [9.368, 4.591, 16.569], [8.122, 4.444, 22.614], [0.356, 7.871, 18.172], [7.01, 6.196, 22.901], [3.197, 9.7, 24.417], [8.456, 6.199, 24.423], [1.761, 2.7, 22.88], [7.042, 9.62, 20.804], [7.77, 7.936, 20.171], [2.783, 7.905, 19.165], [7.197, 2.943, 20.794], [7.014, 9.697, 22.896], [4.326, 2.986, 16.623], [6.2, 2.278, 18.28], [5.64, 2.695, 24.373], [5.595, 4.444, 22.415], [1.76, 6.202, 22.882], [2.876, 7.952, 22.599], [7.062, 9.051, 14.918], [8.125, 7.947, 22.609], [9.6, 7.948, 23.993], [8.149, 4.58, 20.345], [6.984, 6.17, 20.856], [5.596, 7.94, 22.414], [8.455, 2.694, 24.426], [9.602, 0.948, 23.992], [5.641, 6.193, 24.374], [4.962, 1.026, 17.191], [0.345, 4.45, 22.401], [2.088, 0.956, 19.692], [3.132, 6.789, 16.065], [6.82, 10.394, 17.458], [0.398, 2.701, 24.358], [5.842, 4.124, 17.704], [4.352, 5.166, 18.477], [4.343, 4.449, 23.995], [5.64, 9.697, 24.364], [1.434, 7.702, 11.96], [1.778, 6.117, 20.764], [2.879, 0.949, 22.597], [0.874, 5.206, 18.161], [4.344, 7.948, 23.995], [9.292, 1.042, 18.775], [7.975, 3.111, 14.383], [8.148, 5.015, 14.987], [2.875, 4.453, 22.599], [0.396, 6.199, 24.359], [9.722, 9.649, 18.179], [0.35, 0.955, 22.401], [4.345, 0.948, 23.993], [8.83, 1.933, 16.436], [1.553, 2.792, 18.493], [8.127, 0.947, 22.606], [9.519, 6.224, 17.848], [3.198, 2.7, 24.41], [3.198, 6.202, 24.414], [10.596, 8.699, 12.998], [6.392, 4.777, 15.917], [9.623, 9.019, 20.108], [1.02, 3.048, 16.019], [4.344, 9.623, 16.742], [9.439, 8.095, 14.612], [1.106, 10.526, 18.07], [7.287, 1.035, 19.808], [9.349, 6.254, 13.829], [3.798, 0.896, 18.883], [9.535, 6.244, 19.938], [2.691, 4.538, 16.755], [10.19, 4.084, 10.186], [10.307, 2.631, 17.457], [2.362, 8.616, 17.134], [8.677, 0.628, 13.849], [6.175, 8.223, 17.06], [4.355, 6.763, 20.22], [5.132, 7.337, 14.514], [5.331, 3.299, 14.135], [9.306, 9.662, 16.143], [7.542, 5.018, 18.493], [0.381, 6.339, 11.137]]}, "run_times": ["melt and quench of 2 cells with the learned potential PET-MAD, 64 runs (167 atoms): 3,577 to 6,317 s each on 4 vCPUs (AMD EPYC, Intel Xeon).", "r²SCAN relaxation in VASP, 128 runs (167 atoms): 1,064 to 16,756 s each on 16 vCPUs (AMD EPYC, Intel Xeon).", "HSE06 single point in VASP, 4 runs (167 atoms): 1,799 to 2,546 s each on 16 vCPUs (AMD EPYC)."]}